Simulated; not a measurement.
{"formula": "Ti2IrCu", "space_group": "P4/mmm", "property": "optical response and colour of a metal", "method": {"name": "r²SCAN", "program": "dft", "known_error": "In our tests on 21 metals, its reflectance near 633 nm missed the measured one by 4 percentage points in the median, but by 19 to 28 in copper, TiN and AuAl₂, and in an earlier test by 38 in VN."}, "notes": ["The spectrum is that of independent particles, without local fields or spin–orbit coupling. The free electrons' damping isn't calculated, but taken as 0.1 eV. The transitions between bands are smeared by 0.1 eV, and their lifetimes, which would smooth peaks and dips, are left out.", "A reflectance is a flat surface's at normal incidence, and the colour is that of its mirror reflection in daylight. They and ε are means over polarisations. The film is free-standing and has that mean ε, and the sunlight is AM1.5G. The sphere is far smaller than the wavelength, and a value for a range is a mean over photon energy. The dip is the lowest clear local minimum from 390 to 750 nm, and its place is only rough.", "r²SCAN puts the filled d bands of Cu too high, so any transitions from them begin too low, in a true metal by some tenths of an eV.", "The lowest plasmon is taken as the first energy at which ε₁ rises through zero with an ε₂ under 2, or under 5 if that zero is sharp. The strongest peak of energy loss can lie far higher. Over 8 eV ε₁ often grazes zero, so the plasmon can be many eV wide, and another zero could have counted. Its energy hasn't been tested against measurement."], "caution": "The crystal's structure or ground state is in some doubt; see the notes after the results.", "values": {"unscreened_plasma_energy_of_free_electrons_eV": 3.8, "least_unscreened_plasma_energy_over_polarisations_eV": 3.65, "polarisation_of_plasmon_and_onset": "along c", "lowest_plasmon_eV": 14.54, "interband_onset_eV": null, "reflectance_percent": {"450 nm": 43, "550 nm": 48, "633 nm": 51, "650 nm": 51}, "permittivity_at_633_nm": {"ε1": 3.1, "ε2": 18}, "dip_in_reflectance": {"wavelength_nm": 440, "reflectance_percent": 43}, "interband_ε2": {"0.5 eV": 46, "0.75 eV": 49, "1 eV": 41, "1.25 eV": 34, "1.5 eV": 22, "2 eV": 17, "3 eV": 15, "5 eV": 13}, "colour_CIELAB": {"L*": 75, "a*": 2, "b*": 5, "C*": 5}, "sunlight_absorbed_by_an_opaque_piece_percent": 45, "daylight_through_a_10_nm_film_percent": 27, "width_of_hyperbolic_range_eV": 0.0, "absorption_of_a_small_sphere_in_water_um2_per_um3": {"400 to 700 nm": 13, "700 to 1350 nm": 5.1}, "mean_interband_ε2_from_800_to_2500_nm": 39}, "structure": {"cell": {"a": 4.435, "c": 2.968}, "sites": [["Ti", "2e", 0, 0.5, 0.5], ["Ir", "1a", 0, 0, 0], ["Cu", "1c", 0.5, 0.5, 0]], "relaxed_in": "r²SCAN", "starting_structure": "a calculated one from the Alexandria database"}, "ground_state": {"method": "r²SCAN", "program": "dft", "energy_above_hull_meV_per_atom": 29, "magnetic_order": "none"}, "notes_on_the_results": {"notes": ["The free electrons' plasma energy is 3.80 eV (3.7 across c and 4.1 along c). The plasmon is given for light polarised along c, where the crystal conducts best. That polarisation's ε₁ first rises through zero at 0.96 eV, but with an ε₂ of 30 that is too damped to count as a plasmon. The lowest zero that is sharp, or has little loss, is the plasmon at 14.54 eV.", "Up to 8 eV, the mean ε₂ of the transitions between bands has local peaks of 50 at 0.6 eV and 20 at 3.9 eV. For light polarised along c, the ε₂ of the transitions between bands is already over 1 at 0.3 eV, the lowest energy that is looked at, so no onset is given. A clear window, in which it stays under 1 just above the plasmon, is looked for only where the plasmon lies under 5 eV.", "At 633 nm, by axis, ε is −1.8 + 18i across c and 13 + 17i along c. Depending on the polarisation, it reflects 54% across c and 46% along c, a contrast of 8 points.", "The absorption of a small sphere of it in water has no strong, clear peak between 0.5 and 5 eV, but rises to 40 μm² per μm³ by 5 eV. The sphere's plasmon needs ε₁ near −3.5 and a small ε₂.", "From 1.09 eV to 2.22 eV, ε₁ is negative for one polarisation and positive for another, and that is the widest of several such stretches. But to count as hyperbolic it has to be larger in size than ε₂ in both, and no such range is 0.05 eV wide. Within that stretch it comes nearest at 1.46 eV, where ε is −7.9 + 25i across c and 6.5 + 20i along c.", "The remaining notes are on the crystal's structure and ground state.", "The crystal's relaxation moved far from the starting structure."]}, "run_times": {"this_property": ["r²SCAN single point with independent-particle optics (4 atoms, 980 k-points, 490-point k-mesh for the optics, 66 bands, k·p interpolation between the k-points): 80 s on 4 vCPUs (Intel Xeon)."]}}